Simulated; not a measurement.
{"formula": "La4AgGeN", "space_group": "Cmcm", "property": "relaxed structure and formation energy", "method": {"name": "r²SCAN", "program": "dft", "known_error": "On alloys and other crystals with few anions or none in our tests, it missed measured formation enthalpies by 0.05 eV per atom and volumes by 1.5% on average. Its competing phases and elements may have used any of our builds. Put on one zero, their energies agreed within 0.13 meV per atom in nine of ten, but about one magnetic run in fifty ended in another state."}, "notes": ["The hull is built from a list of measured and predicted phases of these elements, in the same method. Most of those were relaxed by a learned potential and then loosely by DFT, which in a few left the potential's cell as it was.", "In our tests the cohesive energies of 22 transition metals missed by 0.4 eV per atom on average, and a compound carries its elements' errors in proportion.", "A label such as La1 counts that element's sites, in the structure's order.", "The formation energy is relative to double hcp La, fcc Ag, diamond Ge and N₂ molecules.", "Our list of phases has no other structure of this formula, so none was compared."], "caution": "Some of these results are doubtful; see the notes after them.", "values": {"formation_energy_eV_per_atom": -0.805, "energy_above_hull_meV_per_atom": 52, "cohesive_energy_eV_per_atom": 4.7, "band_gap_eV": 0.0, "states_at_fermi_level_per_eV_per_atom": 0.13, "unenhanced_sommerfeld_coefficient_mJ_per_K2_per_mol_of_atoms": 0.31, "density_g_per_cm3": 6.37, "volume_Å3_per_atom": 27.93, "magnetic_order": "none", "dimensions_of_bonding": 3, "is_polar": false, "nearest_neighbours_Å": {"La–N": 2.54, "La–Ag": 2.89, "La–Ge": 3.05}, "neighbours": {"La1": "1 N at 2.58 Å, 3 Ge (1 at 3.05 and 2 at 3.67 Å), 2 Ag at 3.64 Å and 4 La at 3.67 Å", "La2": "1 N at 2.74 Å, 3 Ag (1 at 2.89 and 2 at 3.64 Å), 2 Ge at 3.68 Å and 4 La at 3.68 Å", "La3": "2 N at 2.54 Å (180° apart), 2 Ge at 3.16 Å, 2 Ag at 3.25 Å and 8 La (4 at 3.59, 2 at 3.67 and 2 at 3.68 Å)", "Ag": "9 La (1 at 2.89, 4 at 3.25 and 4 at 3.64 Å)", "Ge": "9 La (5 at 3.05 to 3.16 and 4 at 3.67 to 3.68 Å)", "N": "6 La (4 at 2.54, 1 at 2.58 and 1 at 2.74 Å) [NLa₆ octahedron]"}, "shortest_distances_of_other_pairs_Å": {"Ag–Ge": 3.92}, "lowest_mixture_of_other_formulas": [{"formula": "La3AgN", "space_group": "Pnma", "share_of_atoms": 0.556, "formation_energy_eV_per_atom": -0.757, "structure_is_by_analogy": true}, {"formula": "La4Ge3", "space_group": "I-43d", "share_of_atoms": 0.333, "formation_energy_eV_per_atom": -0.974, "structure_is_by_analogy": true}, {"formula": "LaN", "space_group": "I4mm", "share_of_atoms": 0.064, "formation_energy_eV_per_atom": -1.531, "structure_is_from": "our own calculations"}, {"formula": "LaAg2", "space_group": "Imma", "share_of_atoms": 0.048, "formation_energy_eV_per_atom": -0.3, "structure_is_from": "the Materials Project"}], "energy_above_that_mixture_meV_per_atom": 52}, "structure": {"cell": {"a": 7.182, "b": 15.177, "c": 7.174}, "sites": [["La", "4c", 0, 0.0753, 0.25], ["La", "4c", 0, 0.4258, 0.25], ["La", "8d", 0.25, 0.25, 0], ["Ag", "4c", 0, 0.6163, 0.25], ["Ge", "4c", 0, 0.8743, 0.25], ["N", "4c", 0, 0.2451, 0.25]], "relaxed_in": "r²SCAN", "before_relaxation": {"source": "a calculated one from the Alexandria database", "space_group": "Cmcm", "cell": {"a": 7.186, "b": 15.204, "c": 7.184}, "sites": [["La", "4c", 0, 0.0761, 0.25], ["La", "4c", 0, 0.4226, 0.25], ["La", "8d", 0.25, 0.25, 0], ["Ag", "4c", 0, 0.6162, 0.25], ["Ge", "4c", 0, 0.8747, 0.25], ["N", "4c", 0, 0.246, 0.25]]}}, "notes_on_the_results": {"notes": ["DFT reaches this structure both by itself and after a learned potential has taken the relaxation's first steps. No distortion of lower symmetry was looked for, except any that an order of spins or orbitals brings, so the crystal may be unstable against one.", "The states at the Fermi level are averaged over about 0.1 eV. Its bands overlap so little that this average may be what gives it most of them, so they and the Sommerfeld coefficient are only rough.", "The LaN in the mixture lies 12 meV per atom below a measured form, which is in space group Fm-3m (COD 1537959).", "No lower state came from starting with parallel spins.", "Any gap is under 0.05 eV, as the valence and conduction bands touch or nearly do.", "Its bands, in r²SCAN, touch or overlap only slightly, and that functional can close a real gap."]}, "run_times": {"relaxation_and_ground_state": ["The learned potential PET-MAD, first guess at the structure, which DFT may not use (14 atoms): 11 s on 4 vCPUs (AMD EPYC).", "r²SCAN single point, 3 runs (14 atoms): from 20 s (90 k-points, light settings) to 47 s (36 k-points, spin-polarised) on 4 vCPUs, summing to 1.7 min.", "r²SCAN single point, 3 runs (14 atoms): from 14 s to 18 s (both of those: 90 k-points, spin-polarised, light settings) on 16 vCPUs (AMD EPYC), summing to 47 s.", "r²SCAN relaxation (14 atoms, 120 k-points, 7 steps): 19 s on 16 vCPUs (AMD EPYC).", "r²SCAN relaxation (14 atoms, 36 k-points, 4 steps): 18 s on 4 vCPUs (Intel Xeon).", "r²SCAN single point with band energies, 3 runs (14 atoms, 128 k-points): from 18 s (bands at 33 k-points) to 43 s (bands at 344 k-points) on 16 vCPUs (AMD EPYC), summing to 84 s.", "r²SCAN single point with band energies (14 atoms, 128 k-points, bands at 10 k-points): 36 s on 4 vCPUs (AMD EPYC).", "Together these used 51 vCPU-minutes."]}}